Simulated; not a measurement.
{"formula": "Sc3MnCo8", "space_group": "R3m", "property": "magnetic moments under pressure", "method": {"name": "r²SCAN, from cells of slightly less and more volume with the shape and atoms relaxed, at 0 K", "program": "dft", "known_error": "In our tests of r²SCAN on three strongly magnetic metals, the net moment's fall with pressure was within 12% of the measured one in two of them, but three times too small in YFe₂, and in 29 crystals whose d ln m/d ln V was 1 or more, another meta-GGA found no magnetic order in half, and typically differed by a factor of two in the rest."}, "notes": ["The remaining notes are on the crystal's structure and ground state.", "r²SCAN puts the magnetic metals Cr, Fe and Co too low in energy beside many of their compounds, so one that has been made can seem unstable, most of all where that element is among its competing phases.", "r²SCAN can give a metal moments that are too large, or that the real one lacks, and can choose the wrong order."], "caution": "Some of these results are doubtful; see the notes after them.", "structure": {"cell": {"a": 4.836, "c": 23.727}, "sites": [["Sc", "3a", 0, 0, 0], ["Sc", "3a", 0, 0, 0.1282], ["Sc", "3a", 0, 0, 0.5071], ["Mn", "3a", 0, 0, 0.6284], ["Co", "3a", 0, 0, 0.3146], ["Co", "3a", 0, 0, 0.8158], ["Co", "9b", 0.1657, 0.8343, 0.9001], ["Co", "9b", 0.1679, 0.8321, 0.3977]], "relaxed_in": "r²SCAN", "starting_structure": "a calculated one from the Alexandria database"}, "values": {"log_moment_slope_with_log_volume": null, "hydrostatic_bulk_modulus_GPa": null}, "ground_state": {"method": "r²SCAN", "program": "dft", "energy_above_hull_meV_per_atom": 3, "magnetic_order": "ferromagnetic"}, "notes_on_the_results": {"notes": ["Under pressure the cell's shape doesn't follow smoothly, so the numbers that follow may be far off, and don't count as results. With 2% less and more volume (steps of 0.02 in ln V), and the shape and atoms relaxed, in the same magnetic order, the pressure changes by +3.00 and −2.68 GPa, which is a bulk modulus of 142 GPa. Each 1% of volume changes a by 0.43% and c by 0.15%. The integral of the spin density's size, which is 1.74 μB per atom, changes by −1.84% when squeezed and by +1.79% when stretched, so d ln m/d ln V is 0.91. The net moment changes by −0.250 and +0.270 μB per formula unit.", "Its elastic constants didn't settle whether the structure is mechanically stable, and these results are for it with its symmetry kept."]}, "run_times": {"this_property": ["r²SCAN relaxation in a fixed cell, 7 runs (12 atoms, 500 k-points, spin-polarised): from 49 s (3 steps) to 1.8 min (4 steps) on 16 vCPUs, summing to 8.0 min."]}}